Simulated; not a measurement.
{"formula": "K2Sm2PaSe6", "space_group": "C2/m", "property": "effective masses", "method": {"name": "r²SCAN+rVV10 without spin–orbit coupling or phonons, as the bare bands' conductivity masses, averaged over each edge's carriers at 300 K", "program": "Our DFT code and BoltzTraP2 26.3.1", "known_error": "We have no test on magnets or on bands as narrow as its holes', whose masses depend strongly on the functional, and whose real carriers often hop as small polarons."}, "notes": ["A carrier's mass is the harmonic mean over directions.", "The distance to the next band is the least at one k-point, among the states within 0.1 eV of the edge.", "A density-of-states mass is that of one band with both spins which would hold as many carriers.", "Real 4f levels, which are left out, can lie within the gap, and then take the place of a band edge.", "The moments are held in their order, which a real crystal may have lost at 300 K. Another order, even of nearly the same energy, can halve or double a heavy mass.", "Values are capped at 50 mₑ. A heavier mass is only rough, and the interpolation's noise can make it far too light.", "In reality an actinide's 5f bands are much changed by spin–orbit coupling and by correlation, which are left out, so the figures for any edge that is made of them are only a rough guide.", "Coordinates of k are in the reciprocal axes of the conventional cell.", "The remaining notes are on the crystal's structure and ground state.", "Few compounds of Pa have been made, so a missing competing phase is likelier than usual.", "Sm is calculated as trivalent, with its 4f electrons held in the core, so their moment and levels are left out. Its PAW file is pslibrary's, regenerated with an added f projector that was set by agreement with VASP.", "Sm's empty 4f level may really lie below the conduction band, and narrow the gap.", "A partly filled 5f shell has several states in r²SCAN, and a calculation can end in one that is up to 0.1 eV per atom above the lowest, with another gap and another ranking of the magnetic orders.", "r²SCAN puts the filled 5f levels of protactinium too high and the empty ones too low, so the real gap may be much wider than r²SCAN's.", "The ground state's values with spin–orbit coupling are our DFT code's without it, plus the changes that VASP finds in r²SCAN, since our DFT code can't add it with our PAW files that hold 4f electrons in the core.", "r²SCAN+rVV10 can choose the wrong magnetic order, or give one to a crystal that really has none."], "caution": "Some of these results are doubtful; see the notes after them.", "values": {"electron_mass_mₑ": 1.4, "electron_masses_by_direction_mₑ": {"at 3° from the normal to the bc plane": 1.3, "along b": 1.4, "at 3° from c": 1.6}, "electron_density_of_states_mass_mₑ": 1.5, "effective_density_of_conduction_states_at_300_K_per_cm3": 4.4e+19, "conduction_bottom_at": "zone-boundary point k = (0, 1, 0)", "distance_to_the_next_conduction_band_of_its_spin_eV": 0.03, "distance_to_the_conduction_bottom_of_the_other_spin_eV": 0.09, "hole_mass_mₑ": "over 50", "hole_masses_by_direction_mₑ": {"at 3° from a": 41, "along b": "over 50", "at 3° from the normal to the ab plane": "over 50"}, "hole_density_of_states_mass_mₑ": 12, "effective_density_of_valence_states_at_300_K_per_cm3": 1.1e+21, "valence_top_at": "Γ", "distance_to_the_next_valence_band_of_its_spin_eV": 1.81, "distance_to_the_valence_top_of_the_other_spin_eV": 1.75}, "structure": {"cell": {"a": 7.315, "b": 12.631, "c": 8.038, "beta": 107.85}, "sites": [["K", "4g", 0, 0.1685, 0], ["Sm", "4h", 0, 0.3338, 0.5], ["Pa", "2c", 0, 0, 0.5], ["Se", "4i", 0.2566, 0, 0.2927], ["Se", "8j", 0.2335, 0.164, 0.7075]], "relaxed_in": "r²SCAN+rVV10", "starting_structure": "a calculated one from the Alexandria database"}, "ground_state": {"method": "r²SCAN+rVV10", "program": "our DFT code", "energy_above_hull_meV_per_atom": 17, "magnetic_order_without_4f_moments": "ferromagnetic", "kind_of_order_is_decided_in_this_method": false}, "notes_on_the_results": {"notes": ["Holes, whose edge lies at Γ: 41.1 mₑ at 3° from a, 66 along b and 320 at 3° from the normal to the ab plane, with a harmonic mean of 70. Their density-of-states mass, that of one band with both spins which would hold as many carriers as all their valleys do, is 12.3 mₑ. At the edge's own wavevector, the next band of its spin lies 1.84 eV lower. Among the states within 0.1 eV of the edge, that vertical distance falls to about 1.81 eV. The other spin's edge lies about 1.75 eV lower.", "HSE06 puts the valence top at zone-boundary point k = (0, 1, 0), so the holes' masses may differ from these.", "The gap of these bands, 0.71 eV, is well under HSE06's, 2.03, so their edges may be other states than the real ones, or have other shapes.", "The remaining notes are on the crystal's structure and ground state.", "The ground state's moments on protactinium are the spins alone, without the orbital moments that spin–orbit coupling brings. The real moments on protactinium, and their order, may be quite different, or they may vanish.", "The magnetic order is undecided, since the lowest states are too close to rank with confidence."]}, "run_times": {"this_property": ["Our DFT code, r²SCAN+rVV10 single point with band energies, 6 runs (11 atoms, 108 k-points, spin-polarised): from 25 s (bands at 9 k-points) to 1.9 min (bands at 292 k-points) on 16 vCPUs, summing to 7.3 min.", "BoltzTraP2, band interpolation and Boltzmann transport (11 atoms, 9 bands, 572 irreducible k-points): 32 s on 4 vCPUs (AMD EPYC).", "Together these used 2.0 vCPU-hours."]}}